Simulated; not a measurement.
{"formula": "BaAl(BO3)F2", "space_group": "P-62c", "property": "point defect", "of": {"defect": "interstitial H"}, "method": {"name": "HSE06 supercell at one k-point, with the atoms held where r²SCAN left them after a search in PBEsol, and corrected for its size", "program": "VASP 6.6.1, with our DFT code for the band gap and the permittivities, and pydefect 0.10.1 for the correction", "known_error": "Hydrogen's levels were 0.09 eV from measured ones on average in eight semiconductors, though in wide gaps it came out deep where a shallow state is also seen."}, "notes": ["Charges from +1 to −1 were calculated, in a supercell of 64 atoms whose images lie 9.8 Å apart. There, at one mean-value k-point, away from Γ, VASP relaxed eleven defect structures with PBEsol, and then, with r²SCAN, the best at each charge that the defect held. A relaxation stops, often at its first step in the second functional, once it is predicted to gain under 4 meV more in the first or 8 meV in the second, and that gain is counted. One that runs out of steps may have up to 50 meV left. The size correction (after Kumagai and Oba) uses a static permittivity of 8.7 to 9.3 by axis.", "Only its likeliest places were calculated, so a lower one may have been missed. Only the nearest neighbours are listed, so longer bonds may be left out.", "The remaining notes are on the crystal's structure and ground state.", "The gap in r²SCAN is typically 20 to 30% too narrow, by our tests."], "caution": "Some of these results are doubtful; see the notes after them.", "structure": {"cell": {"a": 4.887, "c": 9.372}, "sites": [["Ba", "2a", 0, 0, 0], ["Al", "2c", "1/3", "2/3", 0.25], ["B", "2d", "2/3", "1/3", 0.25], ["O", "6h", 0.3829, 0.0555, 0.25], ["F", "4f", "1/3", "2/3", 0.0538]], "relaxed_in": "r²SCAN", "starting_structure": "a calculated one from the Materials Project"}, "values": {"host_band_gap_eV": 8.3}, "ground_state": {"method": "r²SCAN", "program": "our DFT code", "energy_above_hull_meV_per_atom": 0, "magnetic_order": "none"}, "notes_on_the_results": {"notes": ["VASP then ran HSE06 on three of the defect's structures and on the perfect cell, with the atoms held. Those are the states that were stable in r²SCAN or might become so, and the hybrid hasn't tested any other charge. The valence-band top is the perfect cell's highest level, moved by r²SCAN's step from its k-point to the true top, and the gap of 8.3 eV is HSE06's by our DFT code.", "As the Fermi level rises through the gap, the defect's charge goes from +1 to −1. (+1/−1) lies 5.48 eV above the valence-band top and 2.82 eV below the conduction-band bottom. It takes more than one electron at once (negative U), and there the charge 0 lies 1.07 eV higher.", "Counting from the valence-band top, the study from r²SCAN's energies, in the same gap, has (+1/−1) at 5.44 eV.", "At a charge of +1, it has 1 O at 0.98 Å. At a charge of −1, it has 1 Al at 1.63 Å and 1 Ba at 2.38 Å, and one O atom has moved 1.2 Å away from it.", "HSE06 often makes so wide a gap too narrow, by a few tenths of an eV or, in the widest, by over 2 eV, so levels may lie further from one edge or both than is given, and one just inside the true gap may be missed."]}, "run_times": {"this_property": ["Our DFT code, r²SCAN single point (16 atoms, 75 k-points): 14 s on 4 vCPUs (Intel Xeon).", "Our DFT code, HSE06 single point with band energies (16 atoms, 32 k-points, bands at 2 k-points): 30 s on 16 vCPUs (Intel Xeon).", "Our DFT code, r²SCAN single point with band energies (16 atoms, 108 k-points, bands at 4 k-points): 19 s on 4 vCPUs (Intel Xeon).", "Our DFT code, r²SCAN DFPT Γ-point phonons, permittivity and Born charges with their ground state (16 atoms, 75 k-points, further k-points of its own for the field's response): 27 s on 16 vCPUs (AMD EPYC).", "pydefect, finite-size charge corrections, 15 runs: 2 to 3 s each on 4 vCPUs (AMD EPYC), summing to 32 s.", "Its runs, timed or not, include those on the perfect crystal, and the semilocal search for the defect's structures."]}}